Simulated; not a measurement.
{"formula": "TaMoFe4", "space_group": "P-3m1", "property": "relaxed structure and formation energy", "method": {"name": "r²SCAN", "program": "dft", "known_error": "On magnetic metals in our tests, it missed measured formation enthalpies by 0.08 eV per atom and volumes by 2% on average. Its competing phases and elements may have used any of our builds. Put on one zero, their energies agreed within 0.13 meV per atom in nine of ten, but about one magnetic run in fifty ended in another state."}, "notes": ["A learned potential took the relaxation's first steps, and DFT finished it. No distortion of lower symmetry was looked for, except any that an order of spins or orbitals brings, so the crystal may be unstable against one.", "The values with spin–orbit coupling rest on a further run, with no atom moved and the spins started along c. All the others leave it out.", "The hull is built from a list of measured and predicted phases of these elements, in the same method. Most of those were relaxed by a learned potential and then loosely by DFT, which in a few left the potential's cell as it was.", "In our tests the cohesive energies of 22 transition metals missed by 0.4 eV per atom on average, and a compound carries its elements' errors in proportion.", "The states at the Fermi level are averaged over about 0.1 eV.", "A label such as Fe1 counts that element's sites, in the structure's order.", "The formation energy is relative to bcc Ta, bcc Mo and ferromagnetic bcc Fe.", "Our list of phases has no other structure of this formula, so none was compared.", "r²SCAN puts the magnetic metals Cr, Fe and Co too low in energy beside many of their compounds, so one that has been made can seem unstable, most of all where that element is among its competing phases. In our tests, the formation energies of CoSb, Co₂P, Zr₂Co, HfCo₂, FeGe, FeSi and Cr₃Si lay about 0.1 to 0.2 eV per atom above measured ones, but those of Pt's alloys with Cr or Fe (CrPt₃, FePt, FePt₃ and Fe₃Pt) lay about as far below.", "r²SCAN can give a metal moments that are too large, or that the real one lacks, and can choose the wrong order."], "values": {"formation_energy_eV_per_atom": 0.024, "energy_above_hull_meV_per_atom": 94, "cohesive_energy_eV_per_atom": 5.35, "band_gap_eV": 0.0, "states_at_fermi_level_per_eV_per_atom": 0.79, "unenhanced_sommerfeld_coefficient_mJ_per_K2_per_mol_of_atoms": 1.85, "density_g_per_cm3": 10.45, "volume_Å3_per_atom": 13.25, "magnetic_order": "ferromagnetic", "kind_of_order_is_decided_in_this_method": true, "net_moment_μB_per_formula_unit": 9.54, "formation_energy_with_spin_orbit_eV_per_atom": 0.022, "band_gap_with_spin_orbit_eV": 0.0, "states_at_fermi_level_with_spin_orbit_per_eV_per_atom": 0.78, "dimensions_of_bonding": 3, "is_polar": false, "nearest_neighbours_Å": {"Fe–Fe": 2.38, "Mo–Fe": 2.74, "Ta–Fe": 2.8}, "neighbours": {"Ta": "12 Fe (6 at 2.80, 3 at 2.84 and 3 at 2.85 Å), 1 Mo at 2.98 Å and 3 Ta at 2.99 Å", "Mo": "12 Fe (3 at 2.74, 3 at 2.82 and 6 at 2.88 Å), 3 Mo at 2.91 Å and 1 Ta at 2.98 Å", "Fe1": "6 Fe at 2.42 Å and 6 Ta at 2.84 Å [icosahedron]", "Fe2": "6 Fe at 2.42 Å and 6 Mo at 2.82 Å [icosahedron]", "Fe3": "6 Fe (2 at 2.38, 2 at 2.42 and 2 at 2.46 Å), 3 Mo (1 at 2.74 and 2 at 2.88 Å) and 3 Ta (2 at 2.80 and 1 at 2.85 Å) [icosahedron]"}, "lowest_mixture_of_other_formulas": [{"formula": "Fe", "share_of_atoms": 0.389}, {"formula": "TaFe5", "space_group": "F-43m", "share_of_atoms": 0.333, "formation_energy_eV_per_atom": -0.043, "structure_is_from": "Alexandria"}, {"formula": "Ta2Mo3", "space_group": "I4/mmm", "share_of_atoms": 0.278, "formation_energy_eV_per_atom": -0.199, "structure_is_from": "Alexandria"}], "energy_above_that_mixture_meV_per_atom": 94}, "structure": {"cell": {"a": 4.835, "c": 7.853}, "sites": [["Ta", "2d", "1/3", "2/3", 0.0687], ["Mo", "2d", "1/3", "2/3", 0.4479], ["Fe", "1a", 0, 0, 0], ["Fe", "1b", 0, 0, 0.5], ["Fe", "6i", 0.1694, 0.8306, 0.7503]], "relaxed_in": "r²SCAN", "before_relaxation": {"source": "a guess, made by putting other elements into another crystal's structure, and relaxing or resizing it with learned potentials", "space_group": "P-3m1", "cell": {"a": 4.785, "c": 7.93}, "sites": [["Ta", "2d", "1/3", "2/3", 0.076], ["Mo", "2d", "1/3", "2/3", 0.4529], ["Fe", "1a", 0, 0, 0], ["Fe", "1b", 0, 0, 0.5], ["Fe", "6i", 0.1696, 0.8304, 0.7524]]}}, "notes_on_the_results": {"notes": ["The relaxed crystal is itself among the listed phases, one built by analogy with a form of TaWFe₄."]}, "run_times": {"relaxation_and_ground_state": ["The learned potential PET-OMat, first guess at the structure, which DFT may not use (12 atoms): 11 s on 4 vCPUs (AMD EPYC).", "r²SCAN single point, 2 runs (12 atoms, spin-polarised): 12 s (75 k-points) and 36 s (243 k-points, light settings) on 4 vCPUs (AMD EPYC).", "r²SCAN relaxation, 4 runs (spin-polarised): from 16 s (12 atoms, 288 k-points, 6 steps) to 57 s (24 atoms, 128 k-points, 7 steps) on 16 vCPUs, summing to 2.1 min.", "r²SCAN single point, 7 runs (12 atoms, light settings): from 8 s (243 k-points) to 28 s (243 k-points, spin-polarised) on 4 vCPUs (AMD EPYC), summing to 2.1 min.", "r²SCAN single point, 9 runs (spin-polarised): from 14 s (12 atoms, 243 k-points, light settings) to 44 s (24 atoms, 144 k-points, light settings) on 16 vCPUs, summing to 3.5 min.", "r²SCAN single point with band energies (12 atoms, 800 k-points, bands at 190 k-points, spin-polarised): 31 s on 16 vCPUs (AMD EPYC).", "r²SCAN single point with density of states (12 atoms, 144 k-points, 1,152-point k-mesh for the density of states, spin-polarised): 17 s on 16 vCPUs (AMD EPYC).", "r²SCAN+SOC single point with density of states (12 atoms, 144 k-points, 1,152-point k-mesh for the density of states): 46 s on 16 vCPUs (AMD EPYC).", "Together these used 2.1 vCPU-hours."]}}